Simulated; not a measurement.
{"formula": "Nb2VCo9", "space_group": "P4/mmm", "property": "magnetocrystalline anisotropy and orbital moments", "method": {"name": "r²SCAN with spin–orbit coupling, in the projected form, by second variation, summed by tetrahedra, without the spins' canting", "program": "dft", "known_error": "On 20 ferromagnetic metals in our tests, given their measured structures and orders, it had the measured easy direction for 16 and the anisotropy constant within a factor of two for 10, but another order can reverse its sign. r²SCAN has no unique form for spins that can tilt. On 60 random magnets with small cells, in the DFT code but with smearing, older PAW data and coarser k-meshes, the spin–orbit part in its multicollinear form, which we trust less, differed from the projected form's by a median of 21%, and had the other sign for 6."}, "notes": ["In the calculated order, spins are opposed in all of the Co4–V pairs at 2.46 Å and in all of the Co1–V pairs at 2.55 Å. An element's sites are numbered as they come in the structure. The real crystal's pattern can be another.", "The anisotropy is for 0 K, and includes the dipolar energy. We haven't tested the orbital moments against measurements.", "The remaining notes are on the crystal's structure and ground state.", "r²SCAN puts the magnetic metals Cr, Fe and Co too low in energy beside many of their compounds, so one that has been made can seem unstable, most of all where that element is among its competing phases.", "r²SCAN can give a metal moments that are too large, or that the real one lacks, and can choose the wrong order."], "values": {"anisotropy_constant_MJ_per_m3": -0.2, "anisotropy_energy_meV_per_magnetic_atom": -0.018, "easy_plane_at_right_angles_to": "c", "direction_is_clear_of_the_k_point_error": true, "field_that_turns_it_out_of_the_plane_T": 1.1, "spin_magnetisation_T": 0.46, "orbital_moments_μB": {"spins along c": {"Nb": -0.004, "V": -0.016, "Co1": 0.048, "Co2": 0.027, "Co3": 0.034, "Co4": 0.041}, "spins along a": {"Nb": -0.005, "V": -0.013, "Co1": 0.059, "Co2": 0.025, "Co3": 0.03, "Co4": 0.045}}}, "structure": {"cell": {"a": 3.6, "c": 10.694}, "sites": [["Nb", "2g", 0, 0, 0.3319], ["V", "1a", 0, 0, 0], ["Co", "1c", 0.5, 0.5, 0], ["Co", "2e", 0, 0.5, 0.5], ["Co", "2h", 0.5, 0.5, 0.3287], ["Co", "4i", 0, 0.5, 0.1567]], "relaxed_in": "r²SCAN", "starting_structure": "a calculated one from the Alexandria database"}, "ground_state": {"method": "r²SCAN", "program": "dft", "energy_above_hull_meV_per_atom": 52, "magnetic_order": "ferrimagnetic"}, "notes_on_the_results": {"notes": ["Spin–orbit coupling is added to the collinear state by second variation. In r²SCAN the spin moments within atomic spheres are Nb −0.33, V −1.11, Co1 1.43, Co2 0.68, Co3 0.79, Co4 1.05 μB. The magnetic atoms are taken to be those of V, Co1, Co2, Co3 and Co4.", "The spins lie in the plane at right angles to c. Along c they cost 0.0177 meV per magnetic atom more, so K = −0.205 MJ/m³, to within about 0.016 from the k-points and how they are summed.", "In meV per magnetic atom, the energy along a less that along c is made of −0.0181 from spin–orbit coupling in second variation with smearing, −0.0003 from removing the smearing and +0.0008 from the dipolar fields between the atoms (without a sample's shape). Half the change in each element's spin–orbit energy is Nb −0.0012, V +0.0000, Co −0.0167. That splits what two elements cause together equally between them, and would add up to the first part if second order were exact.", "Orbital moments are means over a site's atoms, projected on orthogonalised (Löwdin) atomic orbitals, in second variation, and positive where parallel to the atom's spin.", "As a magnet it has no easy axis, and so no magnetic hardness.", "The dipolar part is summed over the spin density of the run without spin–orbit coupling. It leaves out each atom's field on itself, taking an atom to be all the points that lie nearest to it. With touching spheres as the atoms, it would be +0.0007 meV per magnetic atom, in place of +0.0008.", "In its projected form, r²SCAN sees the spin density only along the direction that is being tested, so a tilt of the spins away from that direction has no exchange field. Symmetry lets the spins cant when they lie along some of these directions. The projected form leaves out the energy of that canting, which can exceed the whole anisotropy, and reverse its sign.", "The finest k-mesh has 2,304 points. The directions' energies are summed on it by tetrahedra, which have no smearing but converge more slowly with the k-mesh. The density, the spin and orbital moments and the elements' shares have a Gaussian smearing of 0.1 eV. The PAW data and the cutoff, of 561 eV, are the defaults of the DFT code."]}, "run_times": {"this_property": ["r²SCAN single point (12 atoms, 288 k-points, spin-polarised): 2.0 min on 4 vCPUs (Intel Xeon).", "NumPy and SciPy, dipolar sum over the spin density: 15 s on 4 vCPUs (Intel Xeon).", "r²SCAN single point with force-theorem magnetic anisotropy, continued from the converged state (12 atoms, 288 k-points, 2,304-point k-mesh for the non-self-consistent bands, spin-polarised): 14 min on 4 vCPUs (Intel Xeon).", "Together these used 66 vCPU-minutes."]}}